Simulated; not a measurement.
{"material": "amorphous SiO₂/largely crystalline HfO₂ with an oxide layer of 75% Pa and 25% V", "family": "dipole layers between amorphous silica and largely crystalline hafnia", "design": {"dopant": "V", "codopant": "Pa", "share": 75}, "added_cations_1e14_per_cm2": {"Pa": 5.44, "V": 1.81}, "method": "Learned potentials made this structure. NEP89 quenched the two films, and PET-MAD relaxed them, and then, with every mass set to 25 u, melted the middle of the stack at 5000 K, held it at 3200 K for 4.5 ps, cooled it to 1400 K in 9 ps and then to 100 K, and relaxed it. r²SCAN at 500 eV (PAW, Γ point, dipole correction) then relaxed it for up to 12 steps, towards 0.12 eV/Å. Atoms tagged 0 stayed where the potentials put them, and those tagged 2 moved as one body. The undoped stacks' and crystalline oxides' values were calculated beforehand in the DFT code, with the same PAW files. A threshold shift is the vacuum step of a blank, which is the same stack with a layer of HfO₂, less this stack's.", "check_against_measurements": "This method missed its check: for six elements, differences between mean shifts were 0.32 V off, where 0.25 was allowed and predicting no change gives 0.44. That supports a large change's direction, and not its size. The other quantities are unchecked. No measured shift was compared for Pa. No measured shift was compared for V.", "limits": "There is no silicon channel, gate metal or fixed charge, and the layer was put at the interface by hand. The potentials have no explicit long-range electrostatics. PET-MAD's energies favour large dipoles more than r²SCAN's do, so it probably exaggerates differences between layers. The slab's free faces can set its gap. The melt's height is fixed by an assumed volume for each oxide, which the added thickness mostly repeats.", "note": "This is one small glass. Its step scatters from glass to glass by 0.6 to 1.2 V, depending on the layer, so only the mean of many is a prediction. A state's shares are as the DFT code divides it among the atoms, and another division would give other shares.", "zero_of_the_shifts": "The blank only adds HfO₂ to HfO₂, which should shift nothing, yet its vacuum step lies 0.26 ± 0.05 V from that of the stack with no layer, for an unknown cause. So the zero of these shifts is unsure by about that much, and those from the blank were mostly more negative than the measured ones.", "threshold_shift_of_all_cells_V": {"mean": -0.267, "standard_error": 0.06, "cells": 127, "mean_from_the_stack_with_no_layer": -0.001}, "r2SCAN": {"vacuum_step_hafnia_less_silica_eV": -1.382, "slab_gap_eV": 2.656, "highest_filled_state_shares": {"Si": 0.0, "O": 0.92, "Hf": 0.04, "Pa": 0.04, "V": 0.0}, "lowest_empty_state_shares": {"Si": 0.01, "O": 0.25, "Hf": 0.01, "Pa": 0.14, "V": 0.59}, "threshold_shift_V": -0.036, "largest_force_left_eV_per_angstrom": 0.103, "dopants": {"Pa": {"effective_coordination_number": 5.31, "oxygen_bond_angstrom": 2.159, "share_of_its_oxygens_on_Si": 0.43, "share_of_its_oxygens_on_Hf": 0.5}, "V": {"effective_coordination_number": 3.83, "oxygen_bond_angstrom": 1.709, "share_of_its_oxygens_on_Si": 0.38, "share_of_its_oxygens_on_Hf": 0.25}}, "Si_O_Si_bridges": 38, "oxygens_on_one_Si": 20, "O_O_bonds": 0}, "structure_from_the_learned_potentials": {"cell_angstrom": [10.5, 10.5, 30.0], "elements": "Si O O Si Si Si Si O O Si Si O Si O O O O O O Si O O Si O O O O Si O Si O Si O O O O O O Si O O O Si O Si O Si Si O Si O Si Si O O Si O O O O O O O Si O Si O O O O O O O O O Hf Hf Hf O O O Hf O Hf O Hf O Hf Hf Hf O O O Hf O O Hf Hf O O Hf Hf O O O Hf O O Hf O O Hf O O O O O Hf Hf O O Hf O O Hf O O Hf Hf O O O O O O O O O O O Hf O O O O O Pa Pa O O Pa O O O O O O Pa O O Pa Pa O O O O O O V V O O", "tags": "0001100000110101011101100110010111110111010011111000110111100100101010101212122222122221221121121121212111221112112121221122122221112112112111221111111111111111111111111111", "positions_angstrom": [[0.76, 0.581, 5.997], [4.452, 4.374, 8.163], [8.65, 3.185, 6.886], [2.779, 5.278, 14.608], [9.604, 4.997, 10.569], [4.683, 7.5, 6.696], [5.706, 1.906, 6.089], [0.191, 9.733, 6.704], [2.17, 0.05, 5.344], [8.631, 1.666, 6.297], [6.662, 4.522, 11.624], [5.757, 5.054, 10.399], [9.533, 9.768, 7.846], [0.638, 2.734, 16.502], [4.379, 6.017, 6.084], [0.097, 4.67, 11.86], [1.183, 1.844, 6.922], [1.391, 2.163, 10.864], [8.196, 4.535, 11.188], [9.926, 2.427, 15.451], [5.341, 3.475, 5.825], [5.711, 10.377, 9.588], [7.713, 6.375, 13.655], [3.704, 10.429, 7.599], [3.813, 7.754, 8.052], [4.782, 0.68, 12.458], [9.899, 6.549, 10.27], [9.352, 4.511, 7.49], [2.787, 3.875, 6.186], [10.412, 4.746, 13.468], [4.206, 8.718, 5.706], [2.192, 3.169, 16.778], [9.98, 9.765, 9.386], [6.114, 3.072, 12.047], [4.719, 6.548, 19.072], [4.603, 8.212, 10.621], [7.197, 1.58, 5.547], [3.54, 4.521, 13.43], [4.324, 4.773, 9.741], [6.612, 5.417, 12.974], [8.646, 0.603, 7.539], [1.165, 5.567, 14.228], [1.56, 3.396, 7.133], [2.054, 3.38, 8.679], [3.496, 7.602, 9.644], [3.64, 3.6, 10.681], [1.646, 8.831, 11.534], [2.616, 2.562, 9.924], [2.058, 8.236, 10.088], [7.62, 7.162, 7.845], [9.89, 1.242, 5.304], [4.726, 0.668, 8.629], [7.484, 8.004, 16.076], [10.432, 8.486, 14.51], [8.622, 8.436, 7.842], [1.399, 1.199, 12.179], [7.304, 7.13, 9.43], [3.611, 1.365, 9.581], [6.335, 8.434, 17.113], [9.582, 4.357, 9.086], [0.354, 4.46, 6.854], [2.146, 10.345, 11.686], [4.675, 0.869, 5.37], [4.265, 4.461, 6.538], [10.398, 0.845, 12.62], [3.661, 10.243, 5.974], [3.334, 6.014, 9.887], [8.454, 5.859, 7.261], [0.068, 8.722, 11.838], [5.608, 1.663, 7.706], [7.6, 9.832, 11.629], [6.298, 7.531, 6.958], [8.899, 7.538, 16.727], [6.448, 1.545, 24.694], [4.03, 1.125, 18.827], [5.01, 1.544, 23.168], [0.092, 6.967, 15.908], [10.265, 5.039, 23.164], [6.122, 10.293, 22.881], [8.892, 5.038, 24.632], [3.596, 6.799, 22.689], [10.26, 1.543, 23.165], [7.334, 8.407, 20.729], [5.007, 8.545, 23.174], [3.594, 10.297, 22.686], [7.595, 10.292, 24.266], [8.854, 3.284, 22.681], [3.453, 6.615, 20.59], [7.598, 6.792, 24.266], [7.598, 3.289, 24.264], [1.163, 8.216, 16.978], [4.524, 8.515, 20.966], [3.636, 8.549, 24.646], [0.726, 5.126, 19.13], [10.025, 5.066, 21.001], [8.848, 6.794, 22.682], [3.648, 10.369, 20.474], [5.614, 9.694, 11.452], [1.196, 8.544, 24.693], [0.607, 5.494, 17.175], [2.345, 6.794, 24.271], [6.087, 1.782, 19.138], [6.131, 3.292, 22.873], [5.617, 3.151, 15.061], [9.487, 10.341, 18.977], [8.679, 3.347, 20.568], [0.881, 3.291, 22.873], [6.453, 5.04, 24.694], [8.267, 10.219, 20.618], [2.355, 1.907, 13.285], [7.354, 3.443, 18.94], [2.347, 3.292, 24.267], [4.858, 1.588, 21.043], [2.28, 4.857, 20.543], [0.874, 6.794, 22.88], [9.894, 8.546, 20.976], [0.872, 10.295, 22.88], [8.575, 6.759, 20.605], [2.343, 10.295, 24.27], [8.888, 8.544, 24.637], [1.875, 7.013, 19.458], [6.127, 5.022, 19.487], [3.638, 1.544, 24.642], [3.603, 3.29, 22.685], [3.48, 3.244, 20.448], [6.123, 6.795, 22.883], [1.201, 5.041, 24.693], [10.259, 8.544, 23.166], [5.014, 5.041, 23.169], [5.106, 8.453, 13.242], [7.529, 1.631, 20.667], [7.468, 5.009, 20.986], [8.844, 10.294, 22.679], [4.852, 3.49, 19.003], [10.113, 3.337, 19.101], [6.448, 8.543, 24.696], [1.781, 9.764, 20.173], [8.434, 2.89, 15.976], [1.195, 1.547, 24.695], [4.769, 5.001, 21.088], [5.949, 8.272, 19.077], [10.024, 1.555, 21.024], [3.642, 5.043, 24.638], [8.888, 1.538, 24.639], [7.044, 6.805, 15.059], [10.272, 3.282, 14.104], [0.49, 8.574, 18.911], [3.761, 0.084, 17.009], [9.864, 6.715, 19.079], [3.437, 6.733, 14.913], [9.209, 9.939, 13.743], [7.235, 6.629, 18.985], [6.08, 1.307, 17.056], [2.248, 1.673, 20.661], [2.172, 3.354, 18.416], [2.457, 8.059, 12.754], [3.467, 9.574, 15.04], [4.406, 2.554, 13.189], [9.86, 0.846, 15.256], [7.781, 9.246, 15.087], [0.682, 1.405, 19.205], [8.803, 8.309, 10.586], [4.028, 9.166, 18.514], [7.078, 1.123, 14.375], [6.474, 10.268, 19.392], [3.159, 1.951, 16.251], [1.629, 0.294, 17.718], [8.151, 7.514, 12.61], [6.839, 2.128, 15.632], [3.656, 8.235, 13.991], [9.174, 5.651, 14.071], [2.778, 4.435, 15.975]]}, "structure_after_r2SCAN": {"cell_angstrom": [10.5, 10.5, 30.0], "elements": "Si O O Si Si Si Si O O Si Si O Si O O O O O O Si O O Si O O O O Si O Si O Si O O O O O O Si O O O Si O Si O Si Si O Si O Si Si O O Si O O O O O O O Si O Si O O O O O O O O O Hf Hf Hf O O O Hf O Hf O Hf O Hf Hf Hf O O O Hf O O Hf Hf O O Hf Hf O O O Hf O O Hf O O Hf O O O O O Hf Hf O O Hf O O Hf O O Hf Hf O O O O O O O O O O O Hf O O O O O Pa Pa O O Pa O O O O O O Pa O O Pa Pa O O O O O O V V O O", "tags": "0001100000110101011101100110010111110111010011111000110111100100101010101212122222122221221121121121212111221112112121221122122221112112112111221111111111111111111111111111", "positions_angstrom": [[0.76, 0.581, 5.997], [4.452, 4.374, 8.163], [8.65, 3.185, 6.886], [2.77, 5.218, 14.57], [9.6, 4.959, 10.576], [4.683, 7.5, 6.696], [5.706, 1.906, 6.089], [0.191, 9.733, 6.704], [2.17, 0.05, 5.344], [8.631, 1.666, 6.297], [6.647, 4.521, 11.584], [5.749, 5.043, 10.357], [9.533, 9.768, 7.846], [0.649, 2.609, 16.48], [4.379, 6.017, 6.084], [0.088, 4.584, 11.854], [1.183, 1.844, 6.922], [1.362, 2.116, 10.82], [8.185, 4.493, 11.167], [9.92, 2.357, 15.437], [5.341, 3.475, 5.825], [5.711, 10.378, 9.592], [7.723, 6.37, 13.614], [3.704, 10.429, 7.599], [3.813, 7.754, 8.052], [4.795, 0.668, 12.448], [9.894, 6.521, 10.336], [9.352, 4.511, 7.49], [2.787, 3.875, 6.186], [10.402, 4.684, 13.456], [4.206, 8.718, 5.706], [2.204, 3.073, 16.721], [9.98, 9.756, 9.384], [6.095, 3.08, 12.034], [4.708, 6.499, 19.005], [4.572, 8.219, 10.614], [7.197, 1.58, 5.547], [3.548, 4.475, 13.393], [4.298, 4.759, 9.735], [6.6, 5.467, 12.894], [8.646, 0.603, 7.539], [1.159, 5.509, 14.194], [1.56, 3.396, 7.133], [2.054, 3.38, 8.679], [3.479, 7.593, 9.634], [3.621, 3.587, 10.683], [1.624, 8.806, 11.5], [2.606, 2.548, 9.916], [2.027, 8.22, 10.05], [7.62, 7.162, 7.845], [9.89, 1.242, 5.304], [4.726, 0.668, 8.629], [7.451, 7.988, 16.028], [10.366, 8.4, 14.465], [8.622, 8.436, 7.842], [1.396, 1.169, 12.142], [7.324, 7.116, 9.432], [3.612, 1.36, 9.582], [6.276, 8.388, 17.052], [9.582, 4.357, 9.086], [0.354, 4.46, 6.854], [2.15, 10.31, 11.664], [4.675, 0.869, 5.37], [4.265, 4.461, 6.538], [10.42, 0.806, 12.641], [3.661, 10.243, 5.974], [3.319, 6.008, 9.899], [8.454, 5.859, 7.261], [0.042, 8.73, 11.813], [5.608, 1.663, 7.706], [7.61, 9.761, 11.629], [6.298, 7.531, 6.958], [8.863, 7.518, 16.692], [6.42, 1.493, 24.623], [4.028, 1.045, 18.749], [4.982, 1.492, 23.097], [0.024, 6.876, 15.857], [10.237, 4.987, 23.093], [6.094, 10.241, 22.81], [8.864, 4.986, 24.561], [3.568, 6.747, 22.618], [10.232, 1.492, 23.094], [7.326, 8.372, 20.669], [4.979, 8.493, 23.103], [3.566, 10.245, 22.614], [7.567, 10.24, 24.195], [8.826, 3.232, 22.61], [3.445, 6.558, 20.514], [7.57, 6.74, 24.195], [7.57, 3.237, 24.193], [1.141, 8.086, 16.907], [4.519, 8.459, 20.904], [3.608, 8.497, 24.575], [0.701, 5.097, 19.063], [10.003, 5.02, 20.931], [8.82, 6.742, 22.61], [3.607, 10.304, 20.411], [5.615, 9.683, 11.45], [1.168, 8.492, 24.622], [0.558, 5.386, 17.1], [2.317, 6.742, 24.199], [6.079, 1.716, 19.082], [6.103, 3.24, 22.802], [5.641, 3.148, 15.047], [9.563, 10.323, 18.916], [8.657, 3.29, 20.503], [0.853, 3.24, 22.802], [6.425, 4.988, 24.623], [8.297, 10.174, 20.536], [2.39, 1.904, 13.2], [7.339, 3.371, 18.865], [2.319, 3.24, 24.196], [4.835, 1.521, 20.965], [2.275, 4.8, 20.446], [0.846, 6.742, 22.809], [9.868, 8.506, 20.893], [0.844, 10.243, 22.808], [8.568, 6.719, 20.533], [2.315, 10.243, 24.199], [8.86, 8.492, 24.565], [1.866, 6.963, 19.386], [6.12, 4.968, 19.401], [3.61, 1.492, 24.571], [3.575, 3.238, 22.614], [3.472, 3.191, 20.398], [6.095, 6.743, 22.811], [1.173, 4.989, 24.622], [10.231, 8.492, 23.095], [4.986, 4.989, 23.098], [5.094, 8.419, 13.229], [7.506, 1.571, 20.614], [7.451, 4.956, 20.902], [8.816, 10.242, 22.608], [4.839, 3.426, 18.953], [10.094, 3.299, 19.039], [6.42, 8.491, 24.625], [1.741, 9.707, 20.144], [8.449, 2.849, 15.993], [1.167, 1.495, 24.624], [4.757, 4.952, 21.012], [5.943, 8.224, 19.03], [10.0, 1.507, 20.942], [3.614, 4.991, 24.567], [8.86, 1.487, 24.568], [7.036, 6.774, 15.015], [10.281, 3.226, 14.106], [0.526, 8.535, 18.83], [3.753, -0.013, 16.971], [9.873, 6.693, 19.015], [3.439, 6.668, 14.876], [9.205, 9.878, 13.719], [7.228, 6.589, 18.92], [6.056, 1.246, 16.978], [2.226, 1.619, 20.584], [2.163, 3.249, 18.358], [2.435, 8.008, 12.709], [3.397, 9.472, 15.019], [4.433, 2.534, 13.192], [9.822, 0.778, 15.221], [7.74, 9.242, 15.049], [0.685, 1.417, 19.13], [8.818, 8.288, 10.541], [3.993, 9.105, 18.501], [7.09, 1.132, 14.335], [6.525, 10.213, 19.278], [3.17, 1.858, 16.185], [1.653, 0.151, 17.727], [8.224, 7.528, 12.621], [6.851, 2.103, 15.615], [3.633, 8.164, 13.948], [9.154, 5.582, 14.04], [2.767, 4.351, 15.923]]}, "run_times": ["melt and quench of 2 cells with the learned potential PET-MAD, 64 runs (172 atoms): 1,989 to 6,439 s each on 4 vCPUs (AMD EPYC, Intel Xeon).", "r²SCAN relaxation, 128 runs (172 atoms): 423 to 2,079 s each on 16 vCPUs (AMD EPYC, Intel Xeon).", "HSE06 single point, 4 runs (172 atoms): 623 to 1,666 s each on 16 vCPUs (AMD EPYC, Intel Xeon)."]}